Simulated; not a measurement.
{"formula": "BaPtBiSb", "space_group": "Cmcm", "property": "electric field gradients and quadrupole couplings", "method": {"name": "r²SCAN+rVV10", "program": "dft", "known_error": "These runs use's own PAW data, which differ from the ground state's."}, "notes": ["Spin–orbit coupling is left out, which can move the gradients at and beside Pt, Bi and Sb. In our tests it moved some heavy elements' by next to nothing, and Bi's in Bi₂Se₃ by over half.", "We haven't compared a gradient at Pt with measurement, so the known error doesn't cover it."], "caution": "Some of these results are doubtful; see the notes after them.", "values": {"sites": {"Ba": {"Vzz_1e21_V_per_m2": 1.77, "asymmetry": 0.34, "isotope": "137Ba", "quadrupole_coupling_size_MHz": 10.1, "highest_NQR_line_MHz": 5.14}, "Pt": {"Vzz_1e21_V_per_m2": -6.28, "asymmetry": 0.76}, "Bi": {"Vzz_1e21_V_per_m2": -34.0, "asymmetry": 0.1, "Vzz_axis": "along b", "isotope": "209Bi", "quadrupole_coupling_size_MHz": 347, "highest_NQR_line_MHz": 57.7}, "Sb": {"Vzz_1e21_V_per_m2": 32.9, "asymmetry": 0.68, "isotope": "121Sb", "quadrupole_coupling_size_MHz": 432, "highest_NQR_line_MHz": 120}}}, "structure": {"cell": {"a": 4.933, "b": 18.672, "c": 5.059}, "sites": [["Ba", "4c", 0, 0.1044, 0.25], ["Pt", "4c", 0, 0.3192, 0.25], ["Bi", "4c", 0, 0.7486, 0.25], ["Sb", "4c", 0, 0.4596, 0.25]], "relaxed_in": "r²SCAN+rVV10", "starting_structure": "a calculated one from the Open Quantum Materials Database"}, "ground_state": {"method": "r²SCAN+rVV10", "program": "dft", "energy_above_hull_meV_per_atom": 35, "magnetic_order": "none"}, "notes_on_the_results": {"notes": ["The gradients are for atoms at rest. Vzz is the tensor's principal value of largest size. A coupling is the size of eQVzz/h, for the isotope's tabulated quadrupole moment Q (Stone, IAEA, INDC(NDS)-0833, 2021, and for Bi arXiv:2503.19488).", "By Löwdin's projections in the DFT code, Bi's p orbital along the axis of Vzz holds 1.20 electrons, and the two across it 1.03 each on average. These counts move charge from anions to cations, so they compare only between sites with like neighbours, and to about 0.03 electron. In our tests an imbalance of under 0.2 electron followed the gradient poorly.", "The gradient at Pt is what is left of large parts that cancel.", "At Ba, Pt and Sb, a coarser mesh of k-points may change the gradient by up to a quarter, or by 0.04 × 10²¹ V/m² where it is small.", "The remaining notes are on the crystal's structure and ground state.", "The crystal lies 35 meV per atom above another structure of this formula, one from OQMD in space group Cmcm too but with its atoms arranged differently."]}, "run_times": {"this_property": ["r²SCAN+rVV10 single point with electric field gradients (8 atoms, 1,728 k-points): 2.9 min on 4 vCPUs (Intel Xeon).", "r²SCAN+rVV10 single point with electric field gradients on a coarser k-mesh as a check (8 atoms, 972 k-points): 87 s on 4 vCPUs (Intel Xeon).", "r²SCAN+rVV10 single point (8 atoms, 400 k-points): 13 s on 16 vCPUs (AMD EPYC).", "Together these used 21 vCPU-minutes."]}}